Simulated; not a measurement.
{"material": "amorphous SiO₂/largely crystalline HfO₂ with an oxide layer of 75% Sr and 25% In", "family": "dipole layers between amorphous silica and largely crystalline hafnia", "design": {"dopant": "Sr", "codopant": "In", "share": 25}, "added_cations_1e14_per_cm2": {"In": 1.81, "Sr": 5.44}, "method": "Learned potentials made this structure. NEP89 quenched the two films, and PET-MAD relaxed them, and then, with every mass set to 25 u, melted the middle of the stack at 5000 K, held it at 3200 K for 4.5 ps, cooled it to 1400 K in 9 ps and then to 100 K, and relaxed it. r²SCAN at 500 eV (PAW, Γ point, dipole correction) then relaxed it for up to 12 steps, towards 0.12 eV/Å. Atoms tagged 0 stayed where the potentials put them, and those tagged 2 moved as one body. The undoped stacks' and crystalline oxides' values were calculated beforehand in the DFT code, with the same PAW files. A threshold shift is the vacuum step of a blank, which is the same stack with a layer of HfO₂, less this stack's.", "check_against_measurements": "This method missed its check: for six elements, differences between mean shifts were 0.32 V off, where 0.25 was allowed and predicting no change gives 0.44. That supports a large change's direction, and not its size. The other quantities are unchecked. No measured shift was compared for In. Measured with Sr alone, in other stacks: the most negative of five caps of unknown dose (Kirsch et al., Applied Physics Letters, 2008), whose shifts were 0.25 to 0.6 V in size (Sivasubramani et al., VLSI Symposium 2007).", "limits": "There is no silicon channel, gate metal or fixed charge, and the layer was put at the interface by hand. The potentials have no explicit long-range electrostatics. PET-MAD's energies favour large dipoles more than r²SCAN's do, so it probably exaggerates differences between layers. The slab's free faces can set its gap. The melt's height is fixed by an assumed volume for each oxide, which the added thickness mostly repeats.", "note": "This is one small glass. Its step scatters from glass to glass by 0.6 to 1.2 V, depending on the layer, so only the mean of many is a prediction. A state's shares are as the DFT code divides it among the atoms, and another division would give other shares.", "zero_of_the_shifts": "The blank only adds HfO₂ to HfO₂, which should shift nothing, yet its vacuum step lies 0.26 ± 0.05 V from that of the stack with no layer, for an unknown cause. So the zero of these shifts is unsure by about that much, and those from the blank were mostly more negative than the measured ones.", "threshold_shift_of_all_cells_V": {"mean": -1.067, "standard_error": 0.08, "cells": 127, "mean_from_the_stack_with_no_layer": -0.805}, "r2SCAN": {"vacuum_step_hafnia_less_silica_eV": -1.809, "slab_gap_eV": 2.786, "highest_filled_state_shares": {"O": 0.94, "Si": 0.05, "Hf": 0.0, "Sr": 0.01, "In": 0.0}, "lowest_empty_state_shares": {"O": 0.46, "Si": 0.0, "Hf": 0.45, "Sr": 0.03, "In": 0.06}, "threshold_shift_V": 0.843, "largest_force_left_eV_per_angstrom": 0.111, "dopants": {"In": {"effective_coordination_number": 5.29, "oxygen_bond_angstrom": 2.187, "share_of_its_oxygens_on_Si": 0.0, "share_of_its_oxygens_on_Hf": 1.0}, "Sr": {"effective_coordination_number": 5.41, "oxygen_bond_angstrom": 2.507, "share_of_its_oxygens_on_Si": 0.48, "share_of_its_oxygens_on_Hf": 0.7}}, "Si_O_Si_bridges": 42, "oxygens_on_one_Si": 12, "O_O_bonds": 0}, "HSE06_on_that_structure": {"vacuum_step_hafnia_less_silica_eV": -1.92, "slab_gap_eV": 3.873}, "structure_from_the_learned_potentials": {"cell_angstrom": [10.5, 10.5, 29.0], "elements": "O Si Si Si O O O Si O O O O O O O Si O O Si Si O O Si O O Si O O Si O Si O Si O Si O O O Si O O O O O Si Si O O O Si O O O O Si O O Si O O O O O Si O Si O Si Si Si O O O O Hf O O O Hf Hf O Hf O Hf Hf O O Hf O O O O Hf O O O O Hf Hf O O O Hf O O Hf O O O O Hf O Hf Hf O O Hf Hf Hf O O O O O O O O O Hf O O Hf Hf Hf Hf O O O O Hf O O O O O O Sr Sr O O Sr In O Sr Sr Sr In O O O O", "tags": "00010101100101010011101101110001011110000001000010010101011110101100010112121211111222221212111212222222112122211212121121221211112122121122211111111111111111111", "positions_angstrom": [[7.743, 0.365, 5.59], [9.655, 6.299, 8.208], [7.18, 1.645, 6.465], [9.237, 6.558, 11.269], [1.966, 5.513, 5.792], [2.939, 3.838, 9.815], [10.245, 7.582, 7.423], [2.265, 9.419, 10.337], [0.356, 2.403, 11.038], [6.762, 8.245, 5.395], [7.498, 1.3, 8.043], [7.537, 10.402, 13.007], [8.402, 5.485, 7.558], [6.459, 8.225, 12.014], [0.429, 5.288, 8.13], [7.315, 1.236, 13.986], [3.124, 0.401, 6.816], [3.268, 7.054, 7.554], [10.318, 9.326, 11.683], [4.784, 1.448, 12.844], [4.168, 6.981, 12.463], [9.973, 4.476, 5.838], [3.651, 7.134, 10.957], [2.272, 6.297, 10.946], [5.882, 6.712, 7.383], [1.475, 5.552, 12.147], [6.209, 2.192, 13.22], [7.059, 10.137, 10.215], [1.796, 0.036, 7.686], [5.55, 1.588, 6.265], [4.544, 6.226, 8.141], [4.902, 4.579, 11.65], [3.195, 3.532, 8.232], [9.256, 6.735, 9.671], [3.575, 3.746, 11.301], [6.46, 0.782, 15.348], [1.532, 6.061, 13.717], [1.057, 1.199, 8.58], [6.973, 10.341, 8.592], [4.412, 6.795, 5.256], [4.245, 4.676, 7.758], [9.366, 8.758, 5.404], [4.045, 2.17, 8.341], [4.645, 6.534, 9.759], [7.913, 9.271, 5.984], [8.308, 4.665, 6.161], [7.144, 5.593, 5.357], [2.264, 9.379, 8.731], [3.872, 2.222, 11.776], [2.872, 6.86, 5.976], [5.365, 10.351, 8.234], [3.653, 8.716, 10.692], [7.734, 9.245, 7.633], [1.119, 8.541, 11.061], [6.051, 6.814, 5.771], [5.168, 0.008, 12.191], [7.751, 3.126, 6.135], [6.591, 9.788, 11.749], [10.009, 10.42, 10.472], [0.188, 4.17, 15.197], [0.109, 10.008, 13.093], [1.903, 3.441, 7.22], [9.268, 8.077, 11.865], [0.908, 4.65, 6.698], [2.323, 4.154, 12.33], [0.59, 5.76, 15.076], [0.64, 10.018, 6.715], [0.274, 8.526, 6.224], [4.538, 0.976, 7.383], [0.627, 1.134, 10.181], [1.712, 7.989, 5.586], [3.934, 1.308, 14.236], [6.453, 5.664, 18.161], [2.205, 5.827, 21.923], [10.187, 2.468, 19.61], [10.178, 2.332, 21.716], [8.833, 0.683, 16.778], [2.206, 9.328, 21.926], [4.666, 2.214, 19.619], [4.905, 5.654, 19.565], [0.475, 2.5, 17.789], [7.402, 3.784, 18.478], [8.951, 4.282, 19.618], [3.671, 9.326, 23.323], [6.336, 0.584, 22.221], [7.451, 2.335, 21.924], [4.923, 5.833, 21.739], [6.336, 7.582, 22.222], [5.993, 2.216, 17.881], [4.966, 0.58, 23.696], [0.948, 4.145, 20.008], [7.782, 4.084, 23.74], [10.267, 5.813, 19.714], [3.746, 3.965, 19.432], [8.326, 1.94, 19.15], [7.448, 9.333, 21.926], [8.329, 3.637, 16.758], [3.671, 2.326, 23.323], [8.928, 2.332, 23.304], [10.22, 7.582, 23.671], [7.78, 0.585, 23.739], [10.177, 5.831, 21.716], [3.67, 5.827, 23.321], [4.923, 9.332, 21.74], [3.422, 1.674, 17.45], [9.798, 2.332, 15.998], [2.523, 7.576, 23.74], [7.444, 7.897, 16.307], [2.523, 4.077, 23.739], [4.967, 7.578, 23.697], [1.091, 0.577, 22.204], [3.691, 7.949, 15.769], [2.547, 7.769, 17.278], [1.091, 4.077, 22.201], [0.772, 9.079, 17.418], [2.523, 0.576, 23.744], [6.076, 6.198, 12.184], [8.928, 5.831, 23.304], [4.77, 1.991, 16.026], [5.936, 9.489, 17.956], [10.222, 4.078, 23.672], [9.051, 6.86, 18.6], [10.219, 0.582, 23.672], [4.967, 4.08, 23.698], [5.823, 7.616, 19.957], [4.924, 2.334, 21.74], [0.852, 1.071, 15.624], [3.177, 9.324, 18.357], [4.697, 9.572, 19.614], [0.892, 7.491, 20.056], [2.206, 2.326, 21.926], [7.26, 7.736, 18.218], [1.091, 7.578, 22.202], [8.927, 9.331, 23.304], [7.386, 0.481, 18.094], [7.45, 5.832, 21.925], [8.341, 9.386, 18.942], [6.14, 3.953, 20.135], [7.781, 7.581, 23.738], [6.336, 4.082, 22.222], [10.176, 9.332, 21.716], [6.126, 6.19, 14.097], [3.478, 6.429, 18.433], [6.134, 0.585, 20.038], [4.362, 3.824, 15.901], [1.607, 6.079, 16.34], [9.806, 9.296, 15.287], [5.721, 8.753, 14.802], [7.931, 5.771, 11.723], [8.715, 1.94, 14.299], [7.938, 5.613, 15.426], [1.69, 0.522, 17.566], [3.559, 0.693, 20.032], [2.387, 4.053, 17.512], [3.816, 5.766, 14.607], [1.305, 1.673, 13.141], [10.328, 9.174, 19.397], [10.439, 5.579, 11.757], [9.907, 6.812, 15.052], [2.04, 0.433, 10.852], [0.623, 0.607, 19.812]]}, "structure_after_r2SCAN": {"cell_angstrom": [10.5, 10.5, 29.0], "elements": "O Si Si Si O O O Si O O O O O O O Si O O Si Si O O Si O O Si O O Si O Si O Si O Si O O O Si O O O O O Si Si O O O Si O O O O Si O O Si O O O O O Si O Si O Si Si Si O O O O Hf O O O Hf Hf O Hf O Hf Hf O O Hf O O O O Hf O O O O Hf Hf O O O Hf O O Hf O O O O Hf O Hf Hf O O Hf Hf Hf O O O O O O O O O Hf O O Hf Hf Hf Hf O O O O Hf O O O O O O Sr Sr O O Sr In O Sr Sr Sr In O O O O", "tags": "00010101100101010011101101110001011110000001000010010101011110101100010112121211111222221212111212222222112122211212121121221211112122121122211111111111111111111", "positions_angstrom": [[7.743, 0.365, 5.59], [9.655, 6.299, 8.208], [7.18, 1.645, 6.465], [9.37, 6.461, 11.291], [1.966, 5.513, 5.792], [2.947, 3.808, 9.812], [10.245, 7.582, 7.423], [2.344, 9.414, 10.323], [0.386, 2.357, 11.049], [6.762, 8.245, 5.395], [7.498, 1.3, 8.043], [7.696, 10.277, 12.9], [8.402, 5.485, 7.558], [6.624, 8.125, 11.83], [0.429, 5.288, 8.13], [7.515, 1.129, 13.847], [3.124, 0.401, 6.816], [3.268, 7.054, 7.554], [10.428, 9.262, 11.67], [4.942, 1.34, 12.722], [4.315, 6.959, 12.386], [9.973, 4.476, 5.838], [3.746, 7.145, 10.914], [2.4, 6.265, 10.872], [5.882, 6.712, 7.383], [1.627, 5.478, 12.053], [6.369, 2.071, 13.102], [7.164, 10.14, 10.175], [1.796, 0.036, 7.686], [5.55, 1.588, 6.265], [4.544, 6.226, 8.141], [5.055, 4.493, 11.508], [3.195, 3.532, 8.232], [9.246, 6.679, 9.697], [3.715, 3.67, 11.222], [6.694, 0.671, 15.229], [1.691, 6.035, 13.598], [1.057, 1.199, 8.58], [6.973, 10.341, 8.592], [4.412, 6.795, 5.256], [4.245, 4.676, 7.758], [9.366, 8.758, 5.404], [4.045, 2.17, 8.341], [4.746, 6.533, 9.737], [7.913, 9.271, 5.984], [8.308, 4.665, 6.161], [7.144, 5.593, 5.357], [2.264, 9.379, 8.731], [4.042, 2.137, 11.657], [2.872, 6.86, 5.976], [5.365, 10.351, 8.234], [3.747, 8.723, 10.637], [7.734, 9.245, 7.633], [1.246, 8.5, 11.066], [6.051, 6.814, 5.771], [5.302, -0.121, 12.122], [7.751, 3.126, 6.135], [6.729, 9.696, 11.667], [10.084, 10.334, 10.454], [0.572, 3.926, 14.92], [0.227, 9.969, 13.057], [1.903, 3.441, 7.22], [9.439, 7.97, 11.915], [0.908, 4.65, 6.698], [2.518, 4.104, 12.295], [0.786, 5.548, 14.926], [0.64, 10.018, 6.715], [0.274, 8.526, 6.224], [4.538, 0.976, 7.383], [0.648, 1.1, 10.179], [1.712, 7.989, 5.586], [4.089, 1.189, 14.097], [6.706, 5.488, 17.833], [2.492, 5.64, 21.59], [10.396, 2.296, 19.308], [10.465, 2.145, 21.384], [9.119, 0.482, 16.467], [2.493, 9.141, 21.593], [4.916, 2.031, 19.312], [5.187, 5.477, 19.256], [0.71, 2.372, 17.53], [7.674, 3.624, 18.156], [9.217, 4.114, 19.312], [3.958, 9.139, 22.99], [6.623, 0.396, 21.889], [7.738, 2.148, 21.591], [5.21, 5.646, 21.406], [6.623, 7.394, 21.889], [6.258, 2.082, 17.582], [5.253, 0.393, 23.363], [1.217, 3.956, 19.696], [8.068, 3.896, 23.407], [10.553, 5.631, 19.378], [4.024, 3.803, 19.184], [8.563, 1.761, 18.795], [7.735, 9.146, 21.594], [8.655, 3.518, 16.469], [3.958, 2.139, 22.991], [9.215, 2.145, 22.971], [10.507, 7.395, 23.338], [8.067, 0.398, 23.406], [10.464, 5.644, 21.384], [3.957, 5.64, 22.988], [5.21, 9.145, 21.407], [3.68, 1.555, 17.306], [10.081, 2.141, 15.75], [2.81, 7.389, 23.407], [7.688, 7.688, 15.98], [2.81, 3.89, 23.406], [5.254, 7.391, 23.364], [1.378, 0.39, 21.872], [3.824, 7.758, 15.547], [2.726, 7.593, 17.076], [1.378, 3.89, 21.869], [0.986, 8.874, 17.156], [2.81, 0.389, 23.412], [6.196, 6.127, 12.001], [9.215, 5.644, 22.971], [4.977, 1.864, 15.845], [6.155, 9.3, 17.595], [10.508, 3.891, 23.339], [9.276, 6.744, 18.408], [10.506, 0.394, 23.339], [5.254, 3.893, 23.365], [6.103, 7.441, 19.643], [5.211, 2.146, 21.408], [1.177, 0.93, 15.451], [3.402, 9.198, 18.07], [4.968, 9.388, 19.294], [1.183, 7.309, 19.725], [2.493, 2.138, 21.593], [7.496, 7.544, 17.882], [1.378, 7.391, 21.869], [9.214, 9.144, 22.971], [7.606, 0.314, 17.708], [7.737, 5.645, 21.592], [8.552, 9.236, 18.586], [6.426, 3.777, 19.819], [8.068, 7.394, 23.406], [6.623, 3.895, 21.89], [10.463, 9.144, 21.384], [6.188, 6.108, 13.905], [3.74, 6.287, 18.197], [6.396, 0.396, 19.685], [4.608, 3.692, 15.706], [1.737, 5.891, 16.234], [9.966, 8.98, 15.111], [5.857, 8.586, 14.628], [8.113, 5.674, 11.888], [8.89, 1.892, 14.087], [8.074, 5.321, 14.955], [1.951, 0.33, 17.376], [3.844, 0.495, 19.787], [2.605, 3.882, 17.326], [3.958, 5.584, 14.419], [1.524, 1.598, 13.055], [10.521, 8.966, 19.089], [10.598, 5.464, 11.64], [10.037, 6.506, 14.916], [2.1, 0.427, 10.828], [0.867, 0.416, 19.469]]}, "run_times": ["melt and quench of 2 cells with the learned potential PET-MAD, 64 runs (161 atoms): 3,834 to 8,552 s each on 4 vCPUs (AMD EPYC).", "r²SCAN relaxation, 128 runs (161 atoms): 103 to 1,333 s each on 16 vCPUs (AMD EPYC, Intel Xeon).", "HSE06 single point, 4 runs (161 atoms): 414 to 574 s each on 16 vCPUs (AMD EPYC)."]}